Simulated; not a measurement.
{"formula": "CsLa2CuSe3S", "space_group": "Cmcm", "property": "electric field gradients and quadrupole couplings", "method": {"name": "r²SCAN+rVV10", "program": "dft", "known_error": "In our tests on 74 crystals, 83 quadrupole couplings of various elements lay typically 10% from the measured ones, and within 25% four times in five, though small ones can be far off."}, "notes": ["The gradients are for atoms at rest. Vzz is the tensor's principal value of largest size. A coupling is the size of eQVzz/h, for the isotope's tabulated quadrupole moment Q (Stone, IAEA, INDC(NDS)-0833, 2021). A site's number counts its element's sites in the structure's order.", "The remaining notes are on the crystal's structure and ground state.", "r²SCAN+rVV10 puts Cu's and Ag's filled d levels too high, so such a compound's gap is typically 0.6 to 1.1 eV too narrow, and can close."], "caution": "Some of these results are doubtful; see the notes after them.", "values": {"sites": {"Cs": {"Vzz_1e21_V_per_m2": -4.1, "asymmetry": 0.76, "isotope": "133Cs", "quadrupole_coupling_size_MHz": 0.34, "highest_NQR_line_MHz": 0.068}, "La": {"Vzz_1e21_V_per_m2": -1.73, "asymmetry": 0.86, "isotope": "139La", "quadrupole_coupling_size_MHz": 8.61, "highest_NQR_line_MHz": 1.7}, "Cu": {"Vzz_1e21_V_per_m2": -2.47, "asymmetry": 0.5, "Vzz_axis": "along a", "isotope": "63Cu", "quadrupole_coupling_size_MHz": 13.1, "highest_NQR_line_MHz": 6.85}, "Se1": {"Vzz_1e21_V_per_m2": 1.18, "asymmetry": 0.46}, "Se2": {"Vzz_1e21_V_per_m2": 8.16, "asymmetry": 0.45}, "S": {"Vzz_1e21_V_per_m2": 7.27, "asymmetry": 0.35, "isotope": "33S", "quadrupole_coupling_size_MHz": 12.2, "highest_NQR_line_MHz": 6.22}}}, "structure": {"cell": {"a": 4.263, "b": 14.957, "c": 14.619}, "sites": [["Cs", "4c", 0, 0.0956, 0.25], ["La", "8f", 0, 0.3647, 0.064], ["Cu", "4c", 0, 0.8346, 0.25], ["Se", "4a", 0, 0, 0], ["Se", "8f", 0, 0.2631, 0.6143], ["S", "4c", 0, 0.4121, 0.25]], "relaxed_in": "r²SCAN+rVV10", "starting_structure": "a calculated one from the Open Quantum Materials Database"}, "ground_state": {"method": "r²SCAN+rVV10", "program": "dft", "energy_above_hull_meV_per_atom": 11, "magnetic_order": "none"}, "notes_on_the_results": {"notes": ["By Löwdin's projections, Cu's d orbitals hold 9.78 electrons, and dxy + dx²−y² − (dxz + dyz)/2 − dz² is −0.02, with z along the axis of Vzz. These counts move charge from anions to cations, so they compare only between sites with like neighbours, and to about 0.03 electron. A positive imbalance makes Vzz more positive, but uneven p orbitals, which aren't counted, often outweigh it.", "Where the asymmetry is near 1, Vzz's sign and axis say little."]}, "run_times": {"this_property": ["r²SCAN+rVV10 single point with electric field gradients (16 atoms, 80 k-points): 54 s on 4 vCPUs (Intel Xeon).", "r²SCAN+rVV10 single point (16 atoms, 80 k-points): 52 s on 4 vCPUs (AMD EPYC).", "Together these used 7.1 vCPU-minutes."]}}